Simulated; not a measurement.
{"formula": "Rb3K2AgF6", "space_group": "C2/m", "property": "spin–orbit splittings at the band edges", "method": {"name": "r²SCAN with spin–orbit coupling", "program": "dft", "known_error": "In our tests on 11 semiconductors with no atom heavier than tellurium, r²SCAN's split-off energies were typically 5% under the measured ones (in Carrier and Wei, arXiv:cond-mat/0403409), while its gaps are usually too narrow, and its spin splittings have had only one test against measurement (Sakano et al., arXiv:1205.3005)."}, "notes": ["The bands, and so the gap, were made self-consistent with spin–orbit coupling, with no atom moved.", "The crystal has an inversion, which with time reversal keeps every level twofold, so no band's spins are split.", "Coordinates of k are in the reciprocal axes of the conventional cell.", "The remaining notes are on the crystal's structure and ground state.", "r²SCAN puts Cu's and Ag's filled d levels too high, so such a compound's gap is typically 1 to 2 eV too narrow, and can close."], "values": {"r²SCAN_gap_without_the_coupling_eV": 3.64, "r²SCAN_gap_with_the_coupling_eV": 3.58, "valence_top_at": "zone-boundary point k = (0, 1, 0.5)", "conduction_bottom_at": "Γ", "valence_spin_splitting_meV": 0, "valence_spin_splitting_coefficient_α_eV_Å": 0, "conduction_spin_splitting_meV": 0, "conduction_spin_splitting_coefficient_α_eV_Å": 0}, "structure": {"cell": {"a": 6.611, "b": 11.458, "c": 6.592, "beta": 109.51}, "sites": [["Rb", "2a", 0, 0, 0], ["Rb", "4g", 0, 0.3345, 0], ["K", "4h", 0, 0.167, 0.5], ["Ag", "2d", 0, 0.5, 0.5], ["F", "4i", 0.2541, 0, 0.7271], ["F", "8j", 0.2377, 0.3388, 0.7292]], "relaxed_in": "r²SCAN", "starting_structure": "a calculated one from the Alexandria database"}, "ground_state": {"method": "r²SCAN", "program": "dft", "energy_above_hull_meV_per_atom": 31, "magnetic_order": "none"}, "notes_on_the_results": {"notes": ["Without the coupling, neither edge is a threefold level that lies clear of the other bands, so no split-off energy is given."]}, "run_times": {"this_property": ["r²SCAN+SOC single point with band energies (12 atoms, 36 k-points, with a search for the band edges over many further k-points): 14 s on 16 vCPUs (Intel Xeon)."]}}